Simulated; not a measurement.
{"material": "CoAl(110) on ReB₂(10−10) (rhenium diboride structure)", "family": "metal films on borides", "design": {"metal": "CoAl(110)", "substrate": "ReB2(10-10)"}, "interface": "CoAl(110) on ReB₂(10−10) (rhenium diboride structure)", "metal_structure": "caesium chloride", "model": "A clean film on a clean face, at 0 K. It is strained to a common cell with at least six of its atoms to a layer, and never to a smaller one or a multiple of that, even where the two lattices match, so it usually meets the face at many different sites. The work of adhesion is the work to part them, or twice the metal's surface energy if that is less. The contact angle follows from it by the Young–Dupré equation.", "method": "r²SCAN+rVV10 with PAW at 450 eV, in the DFT code. The learned potential PET-MAD searched for the face's reconstruction and the film's placing, and DFT relaxed the lowest that it found, with the ceramic's lower half held and the film's outer layers rigid. There is no dipole correction. Each material's crystal and surface energy, and an insulator's band edges, were calculated once beforehand, and aren't among this design's timed runs.", "check_against_measurements": {"summary": "The work of adhesion was compared with published wetting, mostly read at second hand (Samsonov 1973, Passerone 2006 and 2007, and others). Nearly all is of liquid drops, whose works were divided by 0.78, the median ratio of the liquids' measured tensions to the calculated surface energies. On 18 pairs, changes were 1.21 J/m² off, against 1.36 for predicting none. All 18 were calculated to wet fully, though 13 were measured at over 90°, perhaps on oxidised faces. Each value is then twice the metal's surface energy, whatever the substrate. With one disputed pair, Cu on TiB₂, the method is no better than predicting no change. The height is unchecked. Those pairs are all on TiB₂, ZrB₂ and HfB₂, so the other borides are unchecked, as are films of Sb, Bi and compounds.", "properties": {"work of adhesion": {"bar": "missed, with an error in a change of 1.21 J/m² where at most 0.45 was allowed, and 55% of signs right where 80% were needed", "least_change_taken_as_resolved": "1.3 J/m²"}}}, "warnings": ["The film is perfectly ordered, and none of its elements is let gather at a face. Its contact angle is only formal."], "work_of_adhesion_J_per_m2": 4.34, "work_to_part_J_per_m2": 4.34, "work_to_part_before_sides_relax_J_per_m2": 5.41, "work_to_part_by_PET_MAD_J_per_m2": 3.83, "given_back_as_sides_relax_J_per_m2": {"film": 0.84, "ceramic": 0.23}, "contact_angle_degrees": 51, "metal_surface_energy_J_per_m2": 2.67, "ceramic_surface_energy_mean_of_both_faces_J_per_m2": 3.74, "first_layer_above_highest_ceramic_atom_angstrom": 1.85, "first_layer_to_nearest_ceramic_atom": {"Al–Re": {"least_angstrom": 2.41, "mean_angstrom": 2.8, "film_atoms": 6, "film_atoms_near_the_least": 3, "near_means_within_angstrom": 0.35}, "Al–B": {"least_angstrom": 2.27, "mean_angstrom": 2.52, "film_atoms": 6, "film_atoms_near_the_least": 5, "near_means_within_angstrom": 0.35}, "Co–Re": {"least_angstrom": 2.36, "mean_angstrom": 2.67, "film_atoms": 6, "film_atoms_near_the_least": 2, "near_means_within_angstrom": 0.35}, "Co–B": {"least_angstrom": 2.01, "mean_angstrom": 2.26, "film_atoms": 6, "film_atoms_near_the_least": 4, "near_means_within_angstrom": 0.35}}, "in_the_top_angstrom_of_a_cell_of_the_bare_face": "2 Re and 4 B", "area_angstrom2": 64.8, "film_principal_strains": [0.0282, -0.0644], "angle_as_laid_between_film_shortest_in_plane_bond_and_face_shortest_repeat_degrees": 14.4, "k_mesh": [4, 3, 1], "crystals": ["ReB₂ is indexed in P63/mmc, with a = 2.897 Å, c = 7.457 Å, as DFT relaxed it. It started from the Crystallography Open Database's entry 2310090, which PET-MAD relaxed first.", "CoAl is indexed in Pm-3m, with a = 2.818 Å, as DFT relaxed it. It started from the Materials Project's entry mp-284, which PET-MAD relaxed first."], "structure_relaxed_by_PET_MAD": {"cell_angstrom": [[2.897, 7.457, 0.0], [-8.692, 0.0, 0.0], [0.0, 0.0, 27.227]], "elements": ["Re", "Re", "Re", "B", "B", "B", "B", "B", "B", "Re", "Re", "Re", "B", "B", "B", "B", "B", "B", "Re", "Re", "Re", "B", "B", "B", "B", "B", "B", "Re", "Re", "Re", "B", "B", "B", "B", "B", "B", "Re", "Re", "Re", "B", "B", "B", "B", "B", "B", "Re", "Re", "Re", "B", "B", "B", "B", "B", "B", "Re", "Re", "Re", "B", "B", "B", "B", "B", "B", "Re", "Re", "Re", "B", "B", "B", "B", "B", "B", "Al", "Al", "Al", "Al", "Al", "Al", "Co", "Co", "Co", "Co", "Co", "Co", "Al", "Al", "Al", "Al", "Al", "Al", "Co", "Co", "Co", "Co", "Co", "Co", "Al", "Al", "Al", "Al", "Al", "Al", "Co", "Co", "Co", "Co", "Co", "Co", "Al", "Al", "Al", "Al", "Al", "Al", "Co", "Co", "Co", "Co", "Co", "Co"], "positions_angstrom": [[-5.793, 1.864, 5.502], [-2.896, 1.864, 5.502], [0.001, 1.864, 5.502], [-5.793, 4.072, 5.5], [-2.896, 4.072, 5.5], [0.002, 4.072, 5.5], [-5.793, 7.113, 5.502], [-2.896, 7.113, 5.502], [0.001, 7.113, 5.502], [-4.345, 5.592, 6.213], [-1.448, 5.592, 6.213], [1.45, 5.592, 6.213], [-4.345, 3.374, 6.113], [-1.447, 3.374, 6.113], [-7.242, 3.374, 6.113], [-4.345, 0.354, 6.113], [-1.447, 0.354, 6.113], [-7.242, 0.354, 6.113], [-4.346, 1.864, 7.865], [-1.448, 1.864, 7.865], [-7.243, 1.864, 7.865], [-4.346, 4.079, 7.872], [-1.448, 4.079, 7.872], [1.449, 4.079, 7.872], [-4.346, 7.106, 7.872], [-1.448, 7.106, 7.872], [1.449, 7.106, 7.872], [-5.794, 5.593, 8.704], [-2.897, 5.593, 8.704], [-0.0, 5.593, 8.704], [-5.794, 3.37, 8.704], [-2.897, 3.37, 8.704], [0.0, 3.37, 8.704], [-5.794, 0.358, 8.704], [-2.897, 0.358, 8.704], [0.0, 0.358, 8.704], [-5.795, 1.862, 10.412], [-2.895, 1.863, 10.399], [0.004, 1.863, 10.411], [-5.797, 4.078, 10.383], [-2.896, 4.08, 10.38], [0.004, 4.078, 10.382], [-5.792, 7.107, 10.383], [-2.902, 7.107, 10.382], [-0.001, 7.105, 10.38], [-4.345, 5.596, 11.205], [-1.449, 5.59, 11.203], [1.448, 5.584, 11.204], [-4.346, 3.36, 11.213], [-1.443, 3.364, 11.223], [-7.242, 3.358, 11.245], [-4.351, 0.364, 11.226], [-1.448, 0.368, 11.213], [-7.243, 0.369, 11.247], [-4.344, 1.855, 12.937], [-1.445, 1.867, 12.937], [-7.241, 1.86, 13.032], [-4.345, 4.079, 12.864], [-1.43, 4.076, 12.878], [1.463, 4.075, 12.898], [-4.362, 7.106, 12.9], [-1.467, 7.107, 12.88], [1.447, 7.104, 12.862], [-5.797, 5.586, 13.613], [-2.896, 5.556, 13.563], [0.001, 5.624, 13.566], [-5.736, 3.364, 13.695], [-2.904, 3.388, 13.676], [0.005, 3.439, 13.801], [-5.8, 0.281, 13.817], [-2.889, 0.338, 13.678], [-0.055, 0.357, 13.693], [-5.776, 5.607, 16.042], [-9.738, 6.861, 15.655], [-4.784, 8.043, 15.709], [-8.679, 9.332, 15.519], [-3.879, 10.624, 15.713], [-7.616, 11.804, 15.651], [-3.388, 6.245, 15.814], [-7.246, 7.412, 15.2], [-2.495, 8.793, 15.499], [-6.176, 9.871, 15.502], [-1.429, 11.245, 15.201], [-8.164, 4.967, 15.814], [-3.818, 4.951, 17.728], [-7.729, 6.256, 17.727], [-2.843, 7.502, 17.718], [-6.747, 8.671, 17.612], [-1.904, 9.991, 17.61], [-5.806, 11.16, 17.718], [-5.234, 6.865, 17.821], [-9.165, 8.118, 17.662], [-4.326, 9.331, 17.714], [-8.174, 10.545, 17.66], [-3.412, 11.8, 17.82], [-10.119, 5.602, 17.719], [-5.769, 5.601, 19.735], [-9.632, 6.844, 19.735], [-4.804, 8.087, 19.735], [-8.667, 9.33, 19.735], [-3.838, 10.573, 19.735], [-7.701, 11.815, 19.735], [-3.355, 6.223, 19.735], [-7.218, 7.466, 19.735], [-2.389, 8.708, 19.735], [-6.252, 9.951, 19.735], [-1.424, 11.194, 19.735], [-8.184, 4.98, 19.735], [-3.838, 4.98, 21.727], [-7.701, 6.223, 21.727], [-2.872, 7.466, 21.727], [-6.735, 8.708, 21.727], [-1.906, 9.951, 21.727], [-5.769, 11.194, 21.727], [-5.286, 6.844, 21.727], [-9.15, 8.087, 21.727], [-4.321, 9.33, 21.727], [-8.184, 10.573, 21.727], [-3.355, 11.815, 21.727], [-10.115, 5.601, 21.727]]}, "structure_relaxed_by_DFT": {"cell_angstrom": [[2.897, 7.457, 0.0], [-8.692, 0.0, 0.0], [0.0, 0.0, 27.227]], "elements": ["Re", "Re", "Re", "B", "B", "B", "B", "B", "B", "Re", "Re", "Re", "B", "B", "B", "B", "B", "B", "Re", "Re", "Re", "B", "B", "B", "B", "B", "B", "Re", "Re", "Re", "B", "B", "B", "B", "B", "B", "Re", "Re", "Re", "B", "B", "B", "B", "B", "B", "Re", "Re", "Re", "B", "B", "B", "B", "B", "B", "Re", "Re", "Re", "B", "B", "B", "B", "B", "B", "Re", "Re", "Re", "B", "B", "B", "B", "B", "B", "Al", "Al", "Al", "Al", "Al", "Al", "Co", "Co", "Co", "Co", "Co", "Co", "Al", "Al", "Al", "Al", "Al", "Al", "Co", "Co", "Co", "Co", "Co", "Co", "Al", "Al", "Al", "Al", "Al", "Al", "Co", "Co", "Co", "Co", "Co", "Co", "Al", "Al", "Al", "Al", "Al", "Al", "Co", "Co", "Co", "Co", "Co", "Co"], "positions_angstrom": [[-5.793, 1.864, 5.502], [-2.896, 1.864, 5.502], [0.001, 1.864, 5.502], [-5.793, 4.072, 5.5], [-2.896, 4.072, 5.5], [0.002, 4.072, 5.5], [-5.793, 7.113, 5.502], [-2.896, 7.113, 5.502], [0.001, 7.113, 5.502], [-4.345, 5.592, 6.213], [-1.448, 5.592, 6.213], [1.45, 5.592, 6.213], [-4.345, 3.374, 6.113], [-1.447, 3.374, 6.113], [-7.242, 3.374, 6.113], [-4.345, 0.354, 6.113], [-1.447, 0.354, 6.113], [-7.242, 0.354, 6.113], [-4.346, 1.864, 7.865], [-1.448, 1.864, 7.865], [-7.243, 1.864, 7.865], [-4.346, 4.079, 7.872], [-1.448, 4.079, 7.872], [1.449, 4.079, 7.872], [-4.346, 7.106, 7.872], [-1.448, 7.106, 7.872], [1.449, 7.106, 7.872], [-5.794, 5.593, 8.704], [-2.897, 5.593, 8.704], [0.0, 5.593, 8.704], [-5.794, 3.37, 8.704], [-2.897, 3.37, 8.704], [0.0, 3.37, 8.704], [-5.794, 0.358, 8.704], [-2.897, 0.358, 8.704], [0.0, 0.358, 8.704], [-5.797, 1.862, 10.425], [-2.896, 1.864, 10.412], [0.004, 1.866, 10.426], [-5.797, 4.083, 10.383], [-2.898, 4.086, 10.377], [0.008, 4.083, 10.382], [-5.791, 7.102, 10.384], [-2.904, 7.102, 10.381], [0.002, 7.099, 10.378], [-4.345, 5.597, 11.215], [-1.449, 5.592, 11.209], [1.448, 5.587, 11.216], [-4.345, 3.37, 11.211], [-1.446, 3.369, 11.212], [-7.24, 3.365, 11.248], [-4.348, 0.358, 11.212], [-1.448, 0.357, 11.212], [-7.245, 0.363, 11.248], [-4.345, 1.85, 12.899], [-1.448, 1.876, 12.904], [-7.242, 1.863, 12.986], [-4.342, 4.084, 12.879], [-1.435, 4.074, 12.88], [1.46, 4.078, 12.915], [-4.355, 7.104, 12.915], [-1.463, 7.11, 12.88], [1.446, 7.098, 12.88], [-5.795, 5.589, 13.649], [-2.889, 5.565, 13.604], [-0.008, 5.619, 13.604], [-5.726, 3.348, 13.695], [-2.9, 3.383, 13.674], [0.001, 3.412, 13.763], [-5.794, 0.315, 13.772], [-2.898, 0.347, 13.669], [-0.059, 0.376, 13.688], [-5.782, 5.615, 16.061], [-9.75, 6.87, 15.675], [-4.81, 8.044, 15.711], [-8.681, 9.332, 15.543], [-3.86, 10.63, 15.713], [-7.611, 11.8, 15.674], [-3.426, 6.241, 15.8], [-7.276, 7.413, 15.234], [-2.506, 8.79, 15.461], [-6.169, 9.882, 15.47], [-1.4, 11.256, 15.268], [-8.136, 4.977, 15.803], [-3.824, 4.958, 17.736], [-7.728, 6.252, 17.739], [-2.848, 7.501, 17.72], [-6.75, 8.681, 17.614], [-1.906, 9.98, 17.614], [-5.807, 11.165, 17.72], [-5.242, 6.876, 17.827], [-9.157, 8.114, 17.675], [-4.328, 9.333, 17.7], [-8.19, 10.55, 17.671], [-3.407, 11.791, 17.822], [-10.121, 5.604, 17.721], [-5.773, 5.603, 19.746], [-9.636, 6.846, 19.746], [-4.807, 8.089, 19.746], [-8.67, 9.332, 19.746], [-3.841, 10.575, 19.746], [-7.704, 11.818, 19.746], [-3.358, 6.225, 19.746], [-7.221, 7.468, 19.746], [-2.393, 8.71, 19.746], [-6.256, 9.953, 19.746], [-1.427, 11.196, 19.746], [-8.187, 4.982, 19.746], [-3.841, 4.982, 21.738], [-7.704, 6.225, 21.738], [-2.876, 7.468, 21.738], [-6.738, 8.71, 21.738], [-1.91, 9.953, 21.738], [-5.773, 11.196, 21.738], [-5.29, 6.846, 21.738], [-9.153, 8.089, 21.738], [-4.324, 9.332, 21.738], [-8.187, 10.575, 21.738], [-3.358, 11.818, 21.738], [-10.119, 5.603, 21.738]]}, "run_times": ["search of a film's placings with PET-MAD (120 atoms): 71 s on 16 vCPUs (Intel Xeon).", "r²SCAN+rVV10 relaxation of a slab, 5 runs (48 to 120 atoms): 71 to 697 s each on 16 vCPUs (AMD EPYC, Intel Xeon)."]}